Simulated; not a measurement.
{"material": "amorphous Si₄₅Li₂₉La₁₇B₉ oxide", "family": "silicate glasses and oxynitrides", "design": {"base": "Si", "second": "B", "second_percent": 9, "third": "La", "third_percent": 17, "fourth": "Li", "fourth_percent": 29, "nitrogen": 0}, "nominal_atomic_percent": {"B": 3.7, "La": 6.98, "Li": 11.91, "O": 58.93, "Si": 18.48}, "method": "One cell of this glass, which learned potentials quenched from the melt and DFT then relaxed. One cell's values scatter about the glass's. Springs kept the hot anions from pairing. So fast a quench leaves more disorder than a real glass has, and the composition may really crystallise or unmix. VASP then calculated the cells in r²SCAN+rVV10 at one k-point, without spin. A cell counts as relaxed if no force is over 0.15 eV/Å. A learned potential proposes how the ions follow a strain or a field, and directions in which it slides are pinned. That can leave one cell's modulus a fifth too high. The moduli are Voigt's averages, an upper bound. Neighbours are counted within 1.32 times the cation's usual distance to its three nearest anions, and their means are over the cations. The mean bond length averages each kind of bond's median. The formation energy is from the elements' crystals and molecules, whose runs had their own cutoff and k-meshes, with no correction. The electrons' responses are plain r²SCAN's. The spectrum is of independent electrons on a finer mesh, with the empty bands raised by HSE06's shift. Tauc's line is fitted where α is 30,000 to 200,000 per cm, and no gap is given where it ends well below the cells' lowest transitions. The index is at 633 nm, from ε∞ in a finite field, with that spectrum's dispersion.", "check_against_measurements": {"summary": "Against measurements on dense films and bulk glasses of oxides and oxynitrides, this method's mean error, and its root-mean-square error in a change, were: density 1% low and 5% (45 cases); Young's modulus 18% low and 21% (29 cases); index 1% high and 3% (34 cases); dielectric constant κ 3% low and 37% (76 cases); Tauc gap 13% low and 23% (31 cases, and 1 with no value). Over amorphous materials of all sorts, they were 1% high and 2% for 50 bond lengths, and 1% high and 13% for 53 coordination numbers. No formation energy or thermal conductivity was compared.", "properties": {"density": {"bar": "met", "least_change_taken_as_resolved": "12%"}, "Young's modulus": {"bar": "missed, with an error in a change of 21% (23% among films), against a bar of 11% and 64% for predicting no change", "least_change_taken_as_resolved": "26%"}, "refractive index": {"bar": "missed, with an error in a change of 4.1% among films, against a bar of 3.5% and 19% for predicting no change", "least_change_taken_as_resolved": "7%"}, "dielectric constant κ": {"bar": "missed, with an error in a change of 37% (45% among films), against a bar of 15% and 90% for predicting no change", "least_change_taken_as_resolved": "57%"}, "Tauc gap": {"bar": "missed, with an error in a change of 23%, against a bar of 9% and 39% for predicting no change", "least_change_taken_as_resolved": "26%"}, "mean bond length": {"bar": "missed, with an error in a change of 2.7% among films, against a bar of 2% and 22% for predicting no change", "least_change_taken_as_resolved": "4%"}, "mean coordination number": {"bar": "missed, with an error in a change of 13% (15% among films), against a bar of 10% and 69% for predicting no change", "least_change_taken_as_resolved": "17%"}}}, "atoms_in_the_cell": {"B": 4, "La": 7, "Li": 11, "O": 58, "Si": 18}, "density_g_per_cm3": 3.206, "mean_coordination": 4.425, "mean_bond_length_angstrom": 1.942, "formation_energy_ev_per_atom": -3.027, "static_dielectric_constant": 7.8, "refractive_index": 1.624, "tauc_gap_ev": 6.841, "electronic_dielectric_constant": 2.601, "hse06_gap_between_levels_at_gamma_ev": 6.008, "failures": ["It gave no elastic constants. They came out unstable, which this method's noise can cause."], "structure_from_the_learned_potential": {"cubic_cell_side_angstrom": 10.956, "positions_angstrom": {"B": [[8.679, 1.812, 8.485], [6.787, 6.097, 7.265], [7.525, 1.016, 10.584], [4.195, 3.696, 6.178]], "La": [[5.774, 3.073, 8.672], [4.296, 4.409, 3.369], [10.508, 7.489, 0.261], [2.081, 6.444, 6.688], [4.624, 6.363, 9.936], [9.618, 5.069, 7.968], [5.83, 0.223, 2.393]], "Li": [[0.331, 9.749, 2.085], [8.137, 8.987, 7.882], [3.291, 9.514, 1.544], [5.603, 0.046, 7.894], [1.684, 6.929, 3.676], [6.637, 8.314, 4.856], [2.213, 3.421, 7.76], [3.803, 1.179, 4.91], [5.336, 7.898, 2.199], [6.635, 9.404, 10.02], [9.046, 10.014, 0.224]], "O": [[3.842, 2.872, 7.174], [9.674, 4.431, 5.367], [7.755, 2.7, 5.078], [9.501, 9.728, 6.563], [3.573, 4.795, 5.701], [7.552, 5.065, 6.494], [2.868, 5.906, 2.475], [8.945, 6.019, 10.203], [8.369, 3.109, 8.557], [7.313, 10.892, 0.398], [5.364, 3.347, 5.438], [0.755, 4.149, 6.802], [2.721, 10.441, 5.103], [6.455, 1.472, 7.057], [3.977, 7.656, 7.873], [8.775, 8.597, 9.836], [7.616, 4.438, 1.332], [8.46, 6.824, 2.195], [5.696, 2.764, 2.148], [1.034, 5.557, 4.647], [0.879, 3.935, 10.407], [0.494, 0.488, 6.042], [9.515, 9.107, 1.967], [3.014, 2.293, 3.599], [5.815, 6.097, 2.381], [8.243, 0.842, 9.404], [4.072, 0.12, 0.89], [3.899, 7.836, 0.853], [6.182, 7.108, 6.406], [7.55, 5.039, 3.884], [6.194, 9.233, 8.082], [9.497, 1.333, 7.481], [0.54, 2.943, 4.263], [5.379, 4.206, 10.832], [10.631, 7.312, 6.454], [6.561, 7.451, 10.421], [4.252, 9.412, 3.221], [2.8, 4.975, 8.843], [7.893, 6.882, 8.042], [5.939, 5.444, 8.192], [2.843, 7.796, 4.909], [6.96, 8.925, 2.973], [2.431, 10.709, 9.839], [8.889, 8.175, 4.495], [1.004, 0.502, 3.399], [4.84, 0.916, 9.394], [0.199, 10.462, 8.472], [4.93, 9.183, 5.785], [5.702, 0.922, 4.572], [0.485, 6.197, 9.027], [0.402, 1.376, 10.35], [1.437, 8.049, 1.913], [1.123, 2.513, 1.694], [2.871, 2.198, 10.629], [0.31, 9.244, 4.646], [7.073, 2.283, 10.874], [1.993, 6.278, 0.063], [0.187, 9.796, 0.055]], "Si": [[3.692, 9.124, 4.698], [0.813, 10.788, 9.935], [8.454, 8.345, 2.886], [5.274, 8.285, 7.15], [1.133, 10.633, 4.808], [1.337, 2.507, 0.095], [6.361, 1.994, 5.559], [2.611, 7.054, 1.406], [1.56, 5.288, 9.791], [3.637, 0.725, 10.419], [7.342, 5.633, 2.391], [10.093, 8.498, 5.565], [7.955, 7.184, 9.681], [1.472, 2.115, 3.235], [0.345, 4.252, 5.215], [6.397, 3.448, 0.874], [8.084, 4.286, 5.173], [10.377, 0.036, 7.174]]}}, "structure_relaxed_by_dft": {"cubic_cell_side_angstrom": 10.936, "positions_angstrom": {"B": [[8.646, 1.805, 8.45], [6.767, 6.078, 7.255], [7.491, 1.004, 10.552], [4.179, 3.659, 6.18]], "La": [[5.785, 3.081, 8.65], [4.306, 4.414, 3.387], [10.509, 7.483, 0.254], [2.083, 6.423, 6.684], [4.611, 6.365, 9.936], [9.609, 5.071, 7.95], [5.807, 0.219, 2.382]], "Li": [[0.339, 9.739, 2.083], [8.137, 9.013, 7.888], [3.249, 9.502, 1.552], [5.597, 0.062, 7.901], [1.653, 6.936, 3.684], [6.645, 8.297, 4.851], [2.195, 3.381, 7.764], [3.79, 1.201, 4.953], [5.326, 7.897, 2.198], [6.619, 9.394, 10.025], [9.041, 10.003, 0.232]], "O": [[3.817, 2.81, 7.155], [9.655, 4.441, 5.36], [7.755, 2.694, 5.048], [9.482, 9.71, 6.535], [3.568, 4.767, 5.711], [7.528, 5.034, 6.498], [2.88, 5.898, 2.489], [8.945, 6.016, 10.189], [8.36, 3.111, 8.539], [7.289, 10.863, 0.397], [5.367, 3.328, 5.458], [0.749, 4.13, 6.802], [2.722, 10.429, 5.092], [6.486, 1.464, 7.051], [3.966, 7.652, 7.867], [8.763, 8.591, 9.802], [7.624, 4.42, 1.332], [8.456, 6.808, 2.187], [5.693, 2.761, 2.149], [1.043, 5.531, 4.638], [0.854, 3.932, 10.37], [0.498, 0.494, 6.015], [9.503, 9.098, 1.958], [3.0, 2.302, 3.599], [5.8, 6.081, 2.344], [8.182, 0.828, 9.354], [4.036, 0.122, 0.9], [3.882, 7.831, 0.847], [6.167, 7.091, 6.388], [7.514, 5.049, 3.885], [6.187, 9.22, 8.075], [9.483, 1.332, 7.46], [0.514, 2.918, 4.26], [5.376, 4.201, 10.803], [10.615, 7.286, 6.441], [6.554, 7.434, 10.413], [4.24, 9.39, 3.206], [2.815, 4.956, 8.835], [7.87, 6.857, 8.031], [5.903, 5.436, 8.18], [2.84, 7.785, 4.913], [6.943, 8.912, 2.958], [2.44, 10.715, 9.782], [8.868, 8.154, 4.482], [1.005, 0.494, 3.37], [4.859, 0.944, 9.409], [0.21, 10.43, 8.432], [4.932, 9.173, 5.77], [5.702, 0.905, 4.57], [0.506, 6.209, 9.001], [0.393, 1.373, 10.308], [1.428, 8.028, 1.924], [1.089, 2.525, 1.687], [2.858, 2.211, 10.632], [0.313, 9.219, 4.628], [7.074, 2.279, 10.857], [1.984, 6.244, 0.085], [0.21, 9.777, 0.045]], "Si": [[3.691, 9.112, 4.689], [0.821, 10.77, 9.894], [8.441, 8.331, 2.872], [5.264, 8.277, 7.137], [1.134, 10.611, 4.786], [1.312, 2.508, 0.088], [6.371, 1.979, 5.548], [2.606, 7.036, 1.415], [1.564, 5.278, 9.772], [3.63, 0.744, 10.407], [7.333, 5.623, 2.378], [10.075, 8.473, 5.548], [7.945, 7.175, 9.665], [1.459, 2.113, 3.221], [0.342, 4.232, 5.211], [6.396, 3.44, 0.869], [8.068, 4.286, 5.163], [10.36, 0.038, 7.142]]}}, "run_times": ["melt and quench on the learned potential PET-MAD-S 1.6 (with VASP's single points, to correct its pressure), 6 runs (97 to 104 atoms): 6,857 to 7,786 s each on 4 vCPUs (AMD EPYC).", "r²SCAN+rVV10 relaxation in VASP, 6 runs (97 to 104 atoms): 276 to 689 s each on 16 vCPUs (AMD EPYC, Intel Xeon).", "r²SCAN response to a field in VASP, 4 runs (98 to 104 atoms): 1,065 to 2,296 s each on 16 vCPUs (AMD EPYC, Intel Xeon).", "r²SCAN+rVV10 force constants in VASP, 4 runs (98 to 104 atoms): 518 to 803 s each on 16 vCPUs (AMD EPYC, Intel Xeon).", "r²SCAN+rVV10 elastic constants in VASP, 5 runs (97 to 104 atoms): 1,026 to 1,355 s each on 16 vCPUs (AMD EPYC, Intel Xeon).", "HSE06 levels in VASP, 4 runs (98 to 104 atoms): 147 to 265 s each on 16 vCPUs (AMD EPYC, Intel Xeon).", "r²SCAN optical spectrum in VASP, 4 runs (98 to 104 atoms): 458 to 1,405 s each on 16 vCPUs (AMD EPYC, Intel Xeon).", "r²SCAN response to a field in VASP (again, by damped steps, as the Born charges had missed their sum rule), 2 runs (98 to 104 atoms): 2,049 to 2,329 s each on 16 vCPUs (AMD EPYC).", "r²SCAN+rVV10 elastic constants in VASP, with no result: 1,503 s on 16 vCPUs (AMD EPYC)."]}